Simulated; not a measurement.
{"property": "adsorption energy", "adsorbate": "hexyne", "adsorbate_name": "3-hexyne", "adsorbate_formula": "C6H10", "surface": "TiN(111), with a full layer of O in the places of the next N", "series": ["Adsorption of hexyne on TiN(111), changing how the surface is ended"], "definition": "The energy of the slab with one adsorbate, less those of the relaxed clean slab and the free adsorbate, so that a negative one means binding. It has no zero-point, thermal or spin–orbit term.", "method": "Plane-wave PAW DFT, with a dipole correction and Gaussian smearing of 0.2 eV, extrapolated to none. r²SCAN+rVV10 relaxed the slabs at a cutoff of 570 eV with a shifted 2×2 mesh, and their energies are single points with a shifted 3×3 mesh. rev-vdW-DF2 and vdW-DF2 each relaxed the lowest structure and its references again, with no search of its own (so a looser form may be lower in it) and with the slab scaled to its own lattice, at 510 eV (570 for vdW-DF2). The free adsorbate is in a box, at Γ with 0.01 eV of smearing, relaxed from a conformer that the learned potential OrbMol chose. The DFT code's cutoffs are the middle of a smooth edge, and its single points have its search for lower electronic states. The slab's runs have no spin.", "slab": "The slab was cut from the bulk crystal, with 7 atomic layers, of which 4 are Ti. The lowest 3 are held at the bulk's places. A held layer of O covers its back. Its pattern was then repeated in a wider cell. Its cell has 76 Ti, 57 N and 38 O, and one adsorbate on one side, which is 0.68 per nm².", "search": "The learned potential PET-MAD with D3 and another learned potential proposed poses from 240 starts and 48 further moves. DFT took a few steps in 10 trials, and went on to relax 4. The search was for the whole molecule, and didn't look for its reactions, whose products may lie much lower. Starts were put in contact, so a barrier may lie between the gas and a structure here.", "known_errors": "This sort of face wasn't checked against measurements. On others r²SCAN+rVV10 mostly bound small adsorbates too strongly, with mean errors of 23% for atoms, radicals and CO on bare metals, 31% for other molecules there and 41% on bare conducting compounds. Against the RPA on its own structures, on Cu, Ru, Mo and TiN, r²SCAN+rVV10 bound molecules more strongly by 0.42 eV on average (44%, in 38 cases), and atoms and radicals by 0.45 eV (12%, in 17). rev-vdW-DF2 did so by 21% and 13%. In 70 random cases, two searches that were at least as thorough as this one differed by over 0.05 eV in five (by up to 1.2 eV, or about 50%), and in a sixth only one of them found a minimum with the molecule whole. So a lower structure is missed in a few per cent or more. In 25 cases, 1.3 to 2 times the area moved the energy by 0.02 eV on average (1%), and 0.19 at most. On ten metallic faces two more held layers moved CO's and O's energies by 0.06 eV on average (2%), and by 0.13 at most.", "notes": ["The full, ordered layer is an idealised ending."], "adsorption_energy_eV": {"r²SCAN+rVV10": -0.77, "rev-vdW-DF2": -0.65, "vdW-DF2": -1.15}, "agreement": "The 3 functionals agree on the sign. They span 0.50 eV, or 65% of r²SCAN+rVV10's value.", "in_r²SCAN+rVV10": {"geometry": {"about": "A bond here is a distance within 0.4 Å of the sum of two covalent radii, or 0.3 Å with H.", "binding": "2 of its C are each bonded to 1 Ti of the surface. Within the slab 3 Ti–N bonds opened.", "bonds_to_the_surface": {"adsorbate C (which had bonds to 2 C) to surface Ti (which had 3 N and 3 O among its neighbours)": {"ang": [2.35, 2.36], "bond_index_ICOBI": [0.25, 0.24]}}, "height_of_its_lowest_C_over_the_outermost_O_ang": 2.85, "its_most_changed_bonds_free_and_adsorbed_ang": {"C–C": [[1.205, 1.225], [1.453, 1.463], [1.453, 1.463], [1.532, 1.53]]}, "largest_move_in_the_slab_but_for_H_ang": {"Ti": 1.53}, "shortest_distance_to_its_periodic_images_ang": 6.59}, "parts_of_the_energy_eV": {"straining_the_slab": 1.47, "straining_the_adsorbate": 0.07, "joining_the_two_in_those_shapes": -2.31}, "rVV10's_term_within_the_whole_eV": -0.35, "bader_charges_e": {"net_on_the_adsorbate's_atoms": 0.15, "at_its_closest_bonds_before_and_after": {"adsorbate C (which had bonds to 2 C)": [-0.21, -0.29], "surface Ti (which had 3 N and 3 O among its neighbours)": [2.09, 2.13]}}, "dipole_of_the_free_adsorbate_debye": 0.13, "work_function_clean_and_covered_eV": [5.63, 4.05], "d_band_centre_of_the_clean_site_from_the_fermi_level_eV": {"Ti": 0.69}, "other_relaxed_structures": [{"binding": "2 of its C are each bonded to 1 Ti of the surface. Within the slab 3 Ti–N bonds opened.", "closest_bonds": ["adsorbate C (which had bonds to 2 C) to surface Ti (which had 3 N and 3 O among its neighbours), 2.31 Å", "adsorbate C (which had bonds to 2 C) to surface Ti (which had 3 N and 3 O among its neighbours), 2.43 Å"], "energy_from_the_same_zero_eV": -0.74}, {"binding": "No atom of it is within bonding distance of the surface, and it has no ordinary hydrogen bond.", "energy_from_the_same_zero_eV": -0.53}], "structure": {"about": "In Å, from the slab's nearest atom, with z along the outward normal.", "cell_ang": [[13.02, 0.0, 0.0], [-6.51, 11.276, 0.0], [0.0, 0.0, 33.0]], "adsorbate": ["C -1.28 -2.77 2.51", "C -1.65 -1.29 2.44", "C -0.49 -0.41 2.27", "C 0.48 0.34 2.27", "C 1.60 1.27 2.44", "C 2.96 0.56 2.53", "H -0.81 -3.10 1.59", "H -2.19 -3.36 2.65", "H -0.61 -2.97 3.34", "H -2.14 -0.96 3.37", "H -2.37 -1.11 1.64", "H 1.60 2.00 1.62", "H 1.39 1.84 3.35", "H 2.98 -0.12 3.37", "H 3.74 1.31 2.66", "H 3.17 0.01 1.62"], "nearest_atoms_of_the_slab": ["Ti 0.00 0.00 0.00", "O 1.38 3.15 -0.58", "O 1.74 0.18 -0.47", "O -0.68 -1.61 -0.47", "O -3.41 -0.41 -0.58", "O -0.33 -4.56 -0.61", "O 4.46 -1.00 -0.60", "O 4.12 1.97 -0.60", "O -3.08 -3.37 -0.60", "O -1.04 1.41 -0.46", "Ti -2.37 -1.76 -1.63", "Ti 2.37 1.77 -1.62", "Ti 0.36 -2.94 -1.62", "Ti 2.71 -1.19 -1.62", "O 2.06 -2.77 -0.59", "Ti -2.04 -4.73 -1.49", "Ti 5.12 0.58 -1.49", "Ti -0.31 2.93 -1.62", "N 0.71 1.62 -2.81", "N -1.76 -0.21 -2.81", "N 1.07 -1.44 -2.82"]}}, "as_the_other_functionals_relaxed_it": {"rev-vdW-DF2": {"lattice_longer_by_percent": 0.1, "bond_from_its_C_to_Ti_ang": 2.35}, "vdW-DF2": {"lattice_longer_by_percent": 2.5, "bond_from_its_C_to_Ti_ang": 2.42}}, "orbital_levels_from_the_vacuum_eV": {"about": "An empty level within 1.2 eV of the vacuum is left out.", "r²SCAN+rVV10": {"free_adsorbate": {"highest_filled": -6.05}}}, "runs_below": "They are those on the slab with its adsorbate, and any that ran out of memory. The references' had like inputs, and are left out with their warnings. The first steps were stopped after six on purpose, which the DFT code can call a failure.", "run_times": ["run in the DFT code that needed more memory, 11 runs: 30 to 672 s each on 8 vCPUs (AMD EPYC, Intel Xeon).", "relaxations with a learned potential, and not DFT (187 atoms): 38 s on one shared H100.", "search for poses with the learned potential PET-MAD-S 1.6.0 and D3 (187 atoms): 1,482 s on 16 vCPUs (AMD EPYC).", "r²SCAN+rVV10 first steps from several poses in the DFT code, 3 runs (187 atoms): 1,352 to 3,038 s each on 16 vCPUs (AMD EPYC, Intel Xeon).", "r²SCAN+rVV10 relaxation, 4 runs (187 atoms): 146 to 2,491 s each on 16 vCPUs (AMD EPYC, Intel Xeon).", "r²SCAN+rVV10 single point, 3 runs (187 atoms): 395 to 934 s each on 32 vCPUs (AMD EPYC, Intel Xeon).", "rev-vdW-DF2 relaxation (187 atoms): 1,732 s on 16 vCPUs (Intel Xeon).", "rev-vdW-DF2 single point (187 atoms): 160 s on 32 vCPUs (Intel Xeon).", "vdW-DF2 relaxation (187 atoms): 2,454 s on 16 vCPUs (Intel Xeon).", "vdW-DF2 single point (187 atoms): 162 s on 32 vCPUs (Intel Xeon).", "run in the DFT code that needed more memory: 967 s on 16 vCPUs (AMD EPYC)."]}